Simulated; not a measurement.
{"formula": "ZnFe2O4", "space_group": "R3m", "property": "effective masses", "method": {"name": "r²SCAN+U without spin–orbit coupling or phonons, as the bare bands' conductivity masses, averaged over each edge's carriers at 300 K", "program": "The DFT code and BoltzTraP2 26.3.1"}, "notes": ["A carrier's mass is the harmonic mean over directions.", "The distance to the next band is the least at one k-point, among the states within 0.1 eV of the edge.", "A density-of-states mass is that of one band with both spins which would hold as many carriers.", "The moments are held in their order, which a real crystal may have lost at 300 K. Another order, even of nearly the same energy, can halve or double a heavy mass.", "These masses can depend strongly on the U, and with the same U two codes differed by a quarter in one of our tests. Real carriers in such a crystal may hop as small polarons, which are left out.", "The remaining notes are on the crystal's structure and ground state.", "In our tests on oxides, the gap in r²SCAN with a U missed measured ones by 0.5 eV on average, and was about as often too wide as too narrow.", "r²SCAN+U can choose the wrong magnetic order, or give one to a crystal that really has none."], "caution": "Some of these results are doubtful; see the notes after them.", "structure": {"cell": {"a": 5.965, "c": 14.586}, "sites": [["Zn", "3a", 0, 0, 0], ["Zn", "3a", 0, 0, 0.377], ["Fe", "3a", 0, 0, 0.6214], ["Fe", "9b", 0.1686, 0.8314, 0.8316], ["O", "3a", 0, 0, 0.2411], ["O", "3a", 0, 0, 0.7537], ["O", "9b", 0.1556, 0.8444, 0.0891], ["O", "9b", 0.1733, 0.8267, 0.5767]], "relaxed_in": "r²SCAN+U (U = 2.5 eV on Fe)", "starting_structure": "a calculated one from the Materials Project"}, "values": {"electron_mass_mₑ": 2.7, "electron_masses_by_direction_mₑ": {"in the ab plane": 2.1, "along c": 5.9}, "electron_density_of_states_mass_mₑ": 3.0, "effective_density_of_conduction_states_at_300_K_per_cm3": 1.3e+20, "conduction_bottom_at": "Γ", "distance_to_the_next_conduction_band_of_its_spin_eV": 0.0, "distance_to_the_conduction_bottom_of_the_other_spin_eV": 0.41, "hole_mass_mₑ": 4.2, "hole_masses_by_direction_mₑ": {"in the ab plane": 3.8, "along c": 5.5}, "hole_density_of_states_mass_mₑ": 2.1, "effective_density_of_valence_states_at_300_K_per_cm3": 7.4e+19, "valence_top_at": "Γ", "distance_to_the_next_valence_band_of_its_spin_eV": 0.14, "distance_to_the_valence_top_of_the_other_spin_eV": 0.14}, "ground_state": {"method": "r²SCAN+U", "program": "dft", "energy_above_hull_meV_per_atom": 18, "magnetic_order": "ferrimagnetic"}, "notes_on_the_results": {"notes": ["The remaining notes are on the crystal's structure and ground state.", "The crystal lies 18 meV per atom above another structure of this formula, one from the Materials Project in space group Fd-3m."], "on_the_method": {"known_error": "We have no test on magnets or on bands as narrow as its holes', whose masses depend strongly on the functional and the U, and whose real carriers often hop as small polarons."}}, "run_times": {"this_property": ["r²SCAN+U single point with band energies, 5 runs (14 atoms, 7×7×7 k-mesh, spin-polarised): from 13 s (bands at 44 k-points) to 58 s (bands at 320 k-points) on 16 vCPUs (AMD EPYC), summing to 3.5 min.", "BoltzTraP2, band interpolation and Boltzmann transport (14 atoms, 11 bands, 537 irreducible k-points): 12 s on 4 vCPUs (AMD EPYC).", "Together these used 56 vCPU-minutes."]}}